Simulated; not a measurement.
{"formula": "Ba2Co5P4", "space_group": "C2/m", "property": "electric field gradients and quadrupole couplings", "method": {"name": "r²SCAN", "program": "dft", "known_error": "In our tests on 74 crystals, none a known magnet or with a U, 83 quadrupole couplings lay typically 10% from the measured ones, but small ones can be far off, and in four salts with nearly degenerate d orbitals Fe's Mössbauer splittings were mostly 1.6 to 3 times too large."}, "notes": ["The gradients are for atoms at rest. Vzz is the tensor's principal value of largest size. A coupling is the size of eQVzz/h, for the isotope's tabulated quadrupole moment Q (Stone, IAEA, INDC(NDS)-0833, 2021). A site's number counts its element's sites in the structure's order.", "The gradients are those of the magnetic state, whose order, uneven filling of the orbitals or slight distortion can give a site a gradient or an asymmetry that the structure's symmetry forbids. Where it makes a site's atoms differ, the largest is given. An NQR line leaves out the hyperfine field of that order, which would split it.", "The remaining notes are on the crystal's structure and ground state.", "r²SCAN puts the magnetic metals Cr, Fe and Co too low in energy beside many of their compounds, so one that has been made can seem unstable, most of all where that element is among its competing phases.", "r²SCAN can give a metal moments that are too large, or that the real one lacks, and can choose the wrong order."], "caution": "Some of these results are doubtful; see the notes after them.", "values": {"sites": {"Ba": {"Vzz_1e21_V_per_m2": 6.87, "asymmetry": 0.9, "isotope": "137Ba", "quadrupole_coupling_size_MHz": 39.2, "highest_NQR_line_MHz": 22.1}, "Co1": {"Vzz_1e21_V_per_m2": 1.0, "asymmetry": 0.3, "Vzz_axis": "along c", "isotope": "59Co", "quadrupole_coupling_size_MHz": 10.1, "highest_NQR_line_MHz": 2.15}, "Co2": {"Vzz_1e21_V_per_m2": -4.16, "asymmetry": 0.11, "Vzz_axis": "towards a neighbouring Co", "isotope": "59Co", "quadrupole_coupling_size_MHz": 42.2, "highest_NQR_line_MHz": 9.04}, "Co3": {"Vzz_1e21_V_per_m2": 2.22, "asymmetry": 0.23, "Vzz_axis": "at 88° to its shortest bond (to P)", "isotope": "59Co", "quadrupole_coupling_size_MHz": 22.6, "highest_NQR_line_MHz": 4.81}, "P1": {"Vzz_1e21_V_per_m2": -3.0, "asymmetry": 0.66}, "P2": {"Vzz_1e21_V_per_m2": 1.81, "asymmetry": 0.99}}}, "structure": {"cell": {"a": 11.724, "b": 3.733, "c": 9.613, "beta": 119.59}, "sites": [["Ba", "4i", 0.3229, 0, 0.3597], ["Co", "2a", 0, 0, 0], ["Co", "4i", 0.1652, 0, 0.9241], ["Co", "4i", 0.4703, 0, 0.8097], ["P", "4i", 0.0276, 0, 0.3027], ["P", "4i", 0.3604, 0, 0.9483]], "relaxed_in": "r²SCAN", "starting_structure": "a calculated one, made by putting other elements into a structure from the Materials Project or the Crystallography Open Database and relaxing it with the learned potential PET-OMat"}, "ground_state": {"method": "r²SCAN", "program": "dft", "energy_above_hull_meV_per_atom": 60, "magnetic_order": "antiferromagnetic"}, "notes_on_the_results": {"notes": ["By Löwdin's projections, Co1's d orbitals hold 7.99 electrons, and dxy + dx²−y² − (dxz + dyz)/2 − dz² is +0.01, with z along the axis of Vzz; Co2's d orbitals hold 7.97 electrons, and dxy + dx²−y² − (dxz + dyz)/2 − dz² is −0.03, with z along the axis of Vzz; Co3's d orbitals hold 7.99 electrons, and dxy + dx²−y² − (dxz + dyz)/2 − dz² is −0.08, with z along the axis of Vzz. These counts move charge from anions to cations, so they compare only between sites with like neighbours, and to about 0.03 electron. A positive imbalance makes Vzz more positive, but uneven p orbitals, which aren't counted, often outweigh it.", "At Ba, P1 and P2, a coarser mesh of k-points may change the gradient by up to a quarter, or by 0.04 × 10²¹ V/m² where it is small.", "Where the asymmetry is near 1, Vzz's sign and axis say little."]}, "run_times": {"this_property": ["r²SCAN single point with electric field gradients, 2 runs (22 atoms, spin-polarised): 75 s (270 k-points) and 2.4 min (540 k-points) on 16 vCPUs (AMD EPYC).", "r²SCAN single point (22 atoms, 270 k-points, spin-polarised): 96 s on 16 vCPUs (AMD EPYC).", "Together these used 84 vCPU-minutes."]}}